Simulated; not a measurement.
{"formula": "Ba4Ta2WO12", "space_group": "R3m", "property": "relaxed structure and formation energy", "method": {"name": "r²SCAN", "program": "dft", "known_error": "On oxides and halides in our tests, it missed measured formation enthalpies by 0.07 eV per atom and volumes by 1% on average. Its competing phases and elements may have used any of our builds. Put on one zero, their energies agreed within 0.13 meV per atom in nine of ten, but about one magnetic run in fifty ended in another state."}, "notes": ["A learned potential took the relaxation's first steps, and DFT finished it. No distortion of lower symmetry was looked for, except any that an order of spins or orbitals brings, so the crystal may be unstable against one.", "The values with spin–orbit coupling rest on a further run, with no atom moved. All the others leave it out.", "The hull is built from a list of measured and predicted phases of these elements, in the same method. Most of those were relaxed by a learned potential and then loosely by DFT, which in a few left the potential's cell as it was.", "In our tests the cohesive energies of 22 transition metals missed by 0.4 eV per atom on average, and a compound carries its elements' errors in proportion.", "A label such as Ba1 counts that element's sites, in the structure's order.", "The formation energy is relative to bcc Ba, bcc Ta, bcc W and O₂ molecules.", "Our list of phases has no other structure of this formula, so none was compared.", "In a wide-gap oxide of Ti, V, Nb, Ta, Mo or W, the gap in r²SCAN is typically 0 to 15% below the measured edge of absorption, by our tests.", "With spin–orbit coupling a gap in r²SCAN is usually too narrow, so it needn't be nearer the real one than the gap without."], "structure": {"cell": {"a": 5.779, "c": 28.181}, "sites": [["Ba", "3a", 0, 0, 0], ["Ba", "3a", 0, 0, 0.1505], ["Ba", "3a", 0, 0, 0.4218], ["Ba", "3a", 0, 0, 0.5782], ["Ta", "3a", 0, 0, 0.2883], ["Ta", "3a", 0, 0, 0.7105], ["W", "3a", 0, 0, 0.8671], ["O", "9b", 0.1634, 0.8366, 0.7418], ["O", "9b", 0.1639, 0.8361, 0.3269], ["O", "9b", 0.1654, 0.8346, 0.9137], ["O", "9b", 0.1754, 0.8246, 0.5026]], "relaxed_in": "r²SCAN", "before_relaxation": {"source": "a guess, made by putting other elements into another crystal's structure, and relaxing or resizing it with learned potentials", "space_group": "R3m", "cell": {"a": 5.78, "c": 28.181}, "sites": [["Ba", "3a", 0, 0, 0], ["Ba", "3a", 0, 0, 0.151], ["Ba", "3a", 0, 0, 0.4218], ["Ba", "3a", 0, 0, 0.5778], ["Ta", "3a", 0, 0, 0.2882], ["Ta", "3a", 0, 0, 0.7103], ["W", "3a", 0, 0, 0.8669], ["O", "9b", 0.1634, 0.8366, 0.7415], ["O", "9b", 0.164, 0.836, 0.3266], ["O", "9b", 0.1652, 0.8348, 0.9133], ["O", "9b", 0.1754, 0.8246, 0.5023]]}}, "values": {"formation_energy_eV_per_atom": -3.173, "energy_above_hull_meV_per_atom": 0, "cohesive_energy_eV_per_atom": 6.65, "band_gap_eV": 3.37, "gap_is_direct": true, "least_direct_gap_eV": 3.37, "density_g_per_cm3": 7.87, "volume_Å3_per_atom": 14.3, "magnetic_order": "none", "formation_energy_with_spin_orbit_eV_per_atom": -3.168, "band_gap_with_spin_orbit_eV": 3.27, "least_direct_gap_with_spin_orbit_eV": 3.27, "dimensions_of_bonding": 3, "is_polar": true, "nearest_neighbours_Å": {"W–O": 1.81, "Ta–O": 1.86, "Ba–O": 2.72}, "neighbours": {"Ba1 and Ba4": "12 O at 2.72 to 2.94 Å [BaO₁₂ cuboctahedron]", "Ba2 and Ba3": "12 O at 2.72 to 3.20 Å [BaO₁₂ anticuboctahedron]", "Ta1": "6 O (3 at 1.97 and 3 at 2.04 Å) [TaO₆ octahedron]", "Ta2": "6 O (3 at 1.86 and 3 at 2.21 Å) [TaO₆ octahedron, uneven bonds, angles 83 to 99°]", "W": "6 O (3 at 1.81 and 3 at 2.11 Å) [WO₆ octahedron, uneven bonds, angles 85 to 98°]", "O1": "1 Ta at 1.86 Å and 4 Ba (2 at 2.72 and 2 at 2.91 Å)", "O2": "2 Ta at 1.97 and 2.21 Å (174° apart) and 4 Ba (1 at 2.87, 2 at 2.90 and 1 at 3.14 Å)", "O3": "1 Ta at 2.04 Å, 1 W at 2.11 Å (Ta–O–W 176°) and 4 Ba (2 at 2.89, 1 at 2.94 and 1 at 3.20 Å)", "O4": "1 W at 1.81 Å and 4 Ba (1 at 2.76, 1 at 2.88 and 2 at 2.94 Å)"}, "shortest_distances_of_other_pairs_Å": {"Ba–Ta": 3.55, "Ba–W": 3.56, "Ba–Ba": 3.77}, "lowest_mixture_of_other_formulas": [{"formula": "Ba5Ta4O15", "space_group": "P-3m1", "share_of_atoms": 0.632, "formation_energy_eV_per_atom": -3.315, "structure_is_from": "the Materials Project"}, {"formula": "Ba3W2O9", "space_group": "R-3c", "share_of_atoms": 0.368, "formation_energy_eV_per_atom": -2.919, "structure_is_from": "the Materials Project"}], "energy_above_that_mixture_meV_per_atom": -3}, "notes_on_the_results": {"notes": ["Through its 12 O, each Ba shares faces with 7 Ba, 1 to 6 Ta and 0 to 3 W, and corners with 9 Ba, 0 to 3 Ta and 0 to 3 W. Through its 6 O, Ta1 shares faces with 8 Ba, and corners with 3 Ta (Ta–O–Ta 174°) and 3 W. Through its 6 O, Ta2 shares faces with 7 Ba, and corners with 3 Ba and 3 Ta (Ta–O–Ta 174°). Through its 6 O, W shares faces with 7 Ba, and corners with 3 Ba and 3 Ta.", "The relaxed crystal is itself among the listed phases, one built by analogy with a form of Ba₄Nb₂WO₁₂.", "No moments survive from a start with parallel spins.", "The band gap is direct, at Γ."]}, "run_times": {"relaxation_and_ground_state": ["The learned potential PET-MAD, first guess at the structure, which DFT may not use (19 atoms): 14 s on 4 vCPUs (AMD EPYC).", "r²SCAN single point, 3 runs (19 atoms): from 9 s (25 k-points) to 30 s (196 k-points) on 4 vCPUs (AMD EPYC), summing to 57 s.", "r²SCAN relaxation (19 atoms, 32 k-points, 6 steps): 20 s on 4 vCPUs (AMD EPYC).", "r²SCAN single point with band energies, 2 runs (19 atoms, 32 k-points): 18 s (bands at 14 k-points) and 28 s (bands at 39 k-points) on 4 vCPUs (AMD EPYC).", "r²SCAN+SOC single point with band energies, 2 runs (19 atoms, 25 k-points): 17 s (bands at 8 k-points) and 18 s (with a search for the band edges over many further k-points) on 16 vCPUs (AMD EPYC).", "Together these used 18 vCPU-minutes."]}}